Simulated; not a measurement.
{"series": "Responses to fields and strains: ZnO with 24 X on cation sites, in a cell of 48 formula units, stress-free", "what_changes": "the element X", "about": "These values are gathered from the members' own records, and the series may have further members that aren't given here. A pair of members is compared in the methods that have both. The methods disagree on it if two put it in opposite orders, each by more than any stated margin, and it's otherwise too close to tell if one is within that margin. Signs are counted likewise. A percentage is null where the mean size is within the margin. Agreement between methods doesn't show that they're right.", "quantities": [{"quantity": "the wurtzite phase's static permittivity along c", "methods_and_checks": ["DFT, for one domain at 0 K, from structures that the learned potential PET-MAD proposed. Each functional has its own relaxations. Against measurements, the static permittivity of stress-free cells in r²SCAN+rVV10 had errors of +12 to +18% (2 values) in ZnO and its alloys."], "members": [{"member": "Mg", "r²SCAN+rVV10": 7.76, "r²SCAN": 7.83, "PBEsol": 8.43, "LDA": 7.97, "HSE06": 7.66}, {"member": "Be", "r²SCAN+rVV10": 9.33, "r²SCAN": 9.6, "PBEsol": 9.78, "LDA": 9.15, "HSE06": 10.12}, {"member": "Ca", "r²SCAN+rVV10": 13.68, "r²SCAN": 13.97, "PBEsol": 15.05, "LDA": 14.25, "HSE06": 12.96}, {"member": "Sr", "note": "No value in r²SCAN+rVV10. It stayed polar, but distorted past our own limit of 0.40 Å rms."}, {"member": "Cd", "note": "Its own record lists a doubt. In r²SCAN+rVV10 and r²SCAN the wurtzite phase's gap is under 0.6 eV, where a functional's error in the gap can weigh heavily on the responses.", "r²SCAN+rVV10": 11.67, "r²SCAN": 11.67, "HSE06": 10.21}], "agreement": {"margin": 0.05, "all methods": {"on_each_member's_sign": {"agree": 4, "disagree": 0}, "on_each_pair's_order": {"agree": 6, "disagree": 0}}, "r²SCAN against r²SCAN+rVV10": {"on_each_member's_sign": {"agree": 4, "disagree": 0}, "on_each_pair's_order": {"agree": 6, "disagree": 0}, "mean_difference": 0.158, "mean_absolute_difference_as_percent_of_the_mean_size": 1.5, "mean_absolute_difference_in_changes_between_members_as_percent_of_their_mean_size": 5.3}, "HSE06 against r²SCAN+rVV10": {"on_each_member's_sign": {"agree": 4, "disagree": 0}, "on_each_pair's_order": {"agree": 6, "disagree": 0}, "mean_difference": -0.372, "mean_absolute_difference_as_percent_of_the_mean_size": 7.2, "mean_absolute_difference_in_changes_between_members_as_percent_of_their_mean_size": 36.7}, "PBEsol against r²SCAN+rVV10": {"on_each_member's_sign": {"agree": 3, "disagree": 0}, "on_each_pair's_order": {"agree": 3, "disagree": 0}, "mean_difference": 0.83, "mean_absolute_difference_as_percent_of_the_mean_size": 8.1, "mean_absolute_difference_in_changes_between_members_as_percent_of_their_mean_size": 15.5}, "LDA against r²SCAN+rVV10": {"on_each_member's_sign": {"agree": 3, "disagree": 0}, "on_each_pair's_order": {"agree": 3, "disagree": 0}, "mean_difference": 0.2, "mean_absolute_difference_as_percent_of_the_mean_size": 3.1, "mean_absolute_difference_in_changes_between_members_as_percent_of_their_mean_size": 12.7}}}, {"quantity": "the wurtzite phase's e33, in C/m²", "methods_and_checks": ["DFT, for one domain at 0 K, from structures that the learned potential PET-MAD proposed. Each functional has its own relaxations. Against measurements, the constants e of stress-free cells in r²SCAN+rVV10 had errors of +9 to +43% (3 values) in ZnO and its alloys."], "members": [{"member": "Mg", "r²SCAN+rVV10": 1.54, "r²SCAN": 1.48, "PBEsol": 1.48, "LDA": 1.56, "HSE06": 1.41}, {"member": "Be", "r²SCAN+rVV10": 0.7, "r²SCAN": 0.53, "PBEsol": 0.7, "LDA": 0.83, "HSE06": -0.1}, {"member": "Ca", "r²SCAN+rVV10": 2.35, "r²SCAN": 2.38, "PBEsol": 2.53, "LDA": 2.49, "HSE06": 2.41}, {"member": "Sr", "note": "No value in r²SCAN+rVV10. It stayed polar, but distorted past our own limit of 0.40 Å rms."}, {"member": "Cd", "note": "Its own record lists a doubt. In r²SCAN+rVV10 and r²SCAN the wurtzite phase's gap is under 0.6 eV, where a functional's error in the gap can weigh heavily on the responses.", "r²SCAN+rVV10": 1.63, "r²SCAN": 1.53, "HSE06": 1.34}], "agreement": {"margin": 0.015, "all methods": {"on_each_member's_sign": {"agree": 3, "disagree": 1}, "on_each_pair's_order": {"agree": 5, "disagree": 1}}, "r²SCAN against r²SCAN+rVV10": {"on_each_member's_sign": {"agree": 4, "disagree": 0}, "on_each_pair's_order": {"agree": 6, "disagree": 0}, "mean_difference": -0.075, "mean_absolute_difference_as_percent_of_the_mean_size": 5.8, "mean_absolute_difference_in_changes_between_members_as_percent_of_their_mean_size": 12.7}, "HSE06 against r²SCAN+rVV10": {"on_each_member's_sign": {"agree": 3, "disagree": 1}, "on_each_pair's_order": {"agree": 5, "disagree": 1}, "mean_difference": -0.29, "mean_absolute_difference_as_percent_of_the_mean_size": 20.6, "mean_absolute_difference_in_changes_between_members_as_percent_of_their_mean_size": 54.4}, "PBEsol against r²SCAN+rVV10": {"on_each_member's_sign": {"agree": 3, "disagree": 0}, "on_each_pair's_order": {"agree": 3, "disagree": 0}, "mean_difference": 0.04, "mean_absolute_difference_as_percent_of_the_mean_size": 5.2, "mean_absolute_difference_in_changes_between_members_as_percent_of_their_mean_size": 14.5}, "LDA against r²SCAN+rVV10": {"on_each_member's_sign": {"agree": 3, "disagree": 0}, "on_each_pair's_order": {"agree": 3, "disagree": 0}, "mean_difference": 0.0967, "mean_absolute_difference_as_percent_of_the_mean_size": 6.3, "mean_absolute_difference_in_changes_between_members_as_percent_of_their_mean_size": 7.3}}}, {"quantity": "the wurtzite phase's d33 with its plane clamped, in pm/V", "methods_and_checks": ["DFT, for one domain at 0 K, from structures that the learned potential PET-MAD proposed. Each functional has its own relaxations. Against measurements, the constants d of stress-free cells in r²SCAN+rVV10 had errors of +71 to +122% (2 values) in ZnO and its alloys."], "members": [{"member": "Mg", "r²SCAN+rVV10": 8.5, "r²SCAN": 8.06, "PBEsol": 8.5, "LDA": 8.3, "HSE06": 7.64}, {"member": "Be", "r²SCAN+rVV10": 2.5, "r²SCAN": 2.0, "PBEsol": 2.55, "LDA": 2.73, "HSE06": -0.58}, {"member": "Ca", "note": "Its own record lists a doubt. The wurtzite phase's softest strain has a modulus of 16 GPa in r²SCAN+rVV10, 18 GPa in r²SCAN, 19 GPa in PBEsol, 18 GPa in LDA and 19 GPa in HSE06, so the constants d that involve it are uncertain.", "r²SCAN+rVV10": 24.14, "r²SCAN": 25.66, "PBEsol": 29.93, "LDA": 24.87, "HSE06": 29.56}, {"member": "Sr", "note": "No value in r²SCAN+rVV10. It stayed polar, but distorted past our own limit of 0.40 Å rms."}, {"member": "Cd", "note": "Its own record lists a doubt. In r²SCAN+rVV10 and r²SCAN the wurtzite phase's gap is under 0.6 eV, where a functional's error in the gap can weigh heavily on the responses.", "r²SCAN+rVV10": 11.16, "r²SCAN": 10.3, "HSE06": 8.57}], "agreement": {"margin": 0.05, "all methods": {"on_each_member's_sign": {"agree": 3, "disagree": 1}, "on_each_pair's_order": {"agree": 6, "disagree": 0}}, "r²SCAN against r²SCAN+rVV10": {"on_each_member's_sign": {"agree": 4, "disagree": 0}, "on_each_pair's_order": {"agree": 6, "disagree": 0}, "mean_difference": -0.07, "mean_absolute_difference_as_percent_of_the_mean_size": 7.2, "mean_absolute_difference_in_changes_between_members_as_percent_of_their_mean_size": 10.7}, "HSE06 against r²SCAN+rVV10": {"on_each_member's_sign": {"agree": 3, "disagree": 1}, "on_each_pair's_order": {"agree": 6, "disagree": 0}, "mean_difference": -0.278, "mean_absolute_difference_as_percent_of_the_mean_size": 25.8, "mean_absolute_difference_in_changes_between_members_as_percent_of_their_mean_size": 40.3}, "PBEsol against r²SCAN+rVV10": {"on_each_member's_sign": {"agree": 3, "disagree": 0}, "on_each_pair's_order": {"agree": 3, "disagree": 0}, "mean_difference": 1.95, "mean_absolute_difference_as_percent_of_the_mean_size": 16.6, "mean_absolute_difference_in_changes_between_members_as_percent_of_their_mean_size": 26.8}, "LDA against r²SCAN+rVV10": {"on_each_member's_sign": {"agree": 3, "disagree": 0}, "on_each_pair's_order": {"agree": 3, "disagree": 0}, "mean_difference": 0.253, "mean_absolute_difference_as_percent_of_the_mean_size": 3.3, "mean_absolute_difference_in_changes_between_members_as_percent_of_their_mean_size": 4.3}}}, {"quantity": "the wurtzite phase's thickness coupling kt², in %", "methods_and_checks": ["DFT, for one domain at 0 K, from structures that the learned potential PET-MAD proposed. Each functional has its own relaxations. This quantity wasn't checked against measurements in ZnO."], "members": [{"member": "Mg", "r²SCAN+rVV10": 16.0, "r²SCAN": 14.7, "PBEsol": 14.4, "LDA": 15.5, "HSE06": 13.7}, {"member": "Be", "r²SCAN+rVV10": 2.1, "r²SCAN": 1.2, "PBEsol": 2.0, "LDA": 2.7, "HSE06": 0.1}, {"member": "Ca", "r²SCAN+rVV10": 31.9, "r²SCAN": 33.0, "PBEsol": 36.3, "LDA": 33.0, "HSE06": 38.3}, {"member": "Sr", "note": "No value in r²SCAN+rVV10. It stayed polar, but distorted past our own limit of 0.40 Å rms."}, {"member": "Cd", "note": "Its own record lists a doubt. In r²SCAN+rVV10 and r²SCAN the wurtzite phase's gap is under 0.6 eV, where a functional's error in the gap can weigh heavily on the responses.", "r²SCAN+rVV10": 15.0, "r²SCAN": 13.3, "HSE06": 11.3}], "agreement": {"margin": 0.15, "all methods": {"on_each_member's_sign": {"agree": 3, "disagree": 0, "too_close_to_tell": 1}, "on_each_pair's_order": {"agree": 6, "disagree": 0}}, "r²SCAN against r²SCAN+rVV10": {"on_each_member's_sign": {"agree": 4, "disagree": 0}, "on_each_pair's_order": {"agree": 6, "disagree": 0}, "mean_difference": -0.7, "mean_absolute_difference_as_percent_of_the_mean_size": 7.7, "mean_absolute_difference_in_changes_between_members_as_percent_of_their_mean_size": 9.7}, "HSE06 against r²SCAN+rVV10": {"on_each_member's_sign": {"agree": 3, "disagree": 0, "too_close_to_tell": 1}, "on_each_pair's_order": {"agree": 6, "disagree": 0}, "mean_difference": -0.4, "mean_absolute_difference_as_percent_of_the_mean_size": 22.2, "mean_absolute_difference_in_changes_between_members_as_percent_of_their_mean_size": 33.8}, "PBEsol against r²SCAN+rVV10": {"on_each_member's_sign": {"agree": 3, "disagree": 0}, "on_each_pair's_order": {"agree": 3, "disagree": 0}, "mean_difference": 0.9, "mean_absolute_difference_as_percent_of_the_mean_size": 12.2, "mean_absolute_difference_in_changes_between_members_as_percent_of_their_mean_size": 20.1}, "LDA against r²SCAN+rVV10": {"on_each_member's_sign": {"agree": 3, "disagree": 0}, "on_each_pair's_order": {"agree": 3, "disagree": 0}, "mean_difference": 0.4, "mean_absolute_difference_as_percent_of_the_mean_size": 4.4, "mean_absolute_difference_in_changes_between_members_as_percent_of_their_mean_size": 5.4}}}, {"quantity": "the wurtzite phase's C33, in GPa", "methods_and_checks": ["DFT, for one domain at 0 K, from structures that the learned potential PET-MAD proposed. Each functional has its own relaxations. Against measurements, the stiffness of stress-free cells in r²SCAN+rVV10 had errors of −19 to +14% (5 values) in ZnO and its alloys."], "members": [{"member": "Mg", "r²SCAN+rVV10": 182.0, "r²SCAN": 183.0, "PBEsol": 174.0, "LDA": 188.0, "HSE06": 185.0}, {"member": "Be", "r²SCAN+rVV10": 281.0, "r²SCAN": 266.0, "PBEsol": 275.0, "LDA": 304.0, "HSE06": 182.0}, {"member": "Ca", "r²SCAN+rVV10": 97.0, "r²SCAN": 93.0, "PBEsol": 85.0, "LDA": 100.0, "HSE06": 81.0}, {"member": "Sr", "note": "No value in r²SCAN+rVV10. It stayed polar, but distorted past our own limit of 0.40 Å rms."}, {"member": "Cd", "note": "Its own record lists a doubt. In r²SCAN+rVV10 and r²SCAN the wurtzite phase's gap is under 0.6 eV, where a functional's error in the gap can weigh heavily on the responses.", "r²SCAN+rVV10": 146.0, "r²SCAN": 149.0, "HSE06": 156.0}], "agreement": {"margin": 1.5, "all methods": {"on_each_member's_sign": {"agree": 4, "disagree": 0}, "on_each_pair's_order": {"agree": 5, "disagree": 1}}, "r²SCAN against r²SCAN+rVV10": {"on_each_member's_sign": {"agree": 4, "disagree": 0}, "on_each_pair's_order": {"agree": 6, "disagree": 0}, "mean_difference": -3.75, "mean_absolute_difference_as_percent_of_the_mean_size": 3.3, "mean_absolute_difference_in_changes_between_members_as_percent_of_their_mean_size": 10.0}, "HSE06 against r²SCAN+rVV10": {"on_each_member's_sign": {"agree": 4, "disagree": 0}, "on_each_pair's_order": {"agree": 5, "disagree": 1}, "mean_difference": -25.5, "mean_absolute_difference_as_percent_of_the_mean_size": 18.1, "mean_absolute_difference_in_changes_between_members_as_percent_of_their_mean_size": 58.8}, "PBEsol against r²SCAN+rVV10": {"on_each_member's_sign": {"agree": 3, "disagree": 0}, "on_each_pair's_order": {"agree": 3, "disagree": 0}, "mean_difference": -8.67, "mean_absolute_difference_as_percent_of_the_mean_size": 4.6, "mean_absolute_difference_in_changes_between_members_as_percent_of_their_mean_size": 3.3}, "LDA against r²SCAN+rVV10": {"on_each_member's_sign": {"agree": 3, "disagree": 0}, "on_each_pair's_order": {"agree": 3, "disagree": 0}, "mean_difference": 10.7, "mean_absolute_difference_as_percent_of_the_mean_size": 5.7, "mean_absolute_difference_in_changes_between_members_as_percent_of_their_mean_size": 10.9}}}]}